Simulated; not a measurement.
{"film": "amorphous In–Zn oxide (In:Zn = 1:3)", "defect": "an added O₂ molecule", "method": "Plane-wave PAW DFT in our DFT code, at the one k-point (¼, ¼, ¼) and at the film's own fixed lattice. r²SCAN found the structures, with the middle of a smooth cutoff at 330 eV in the searches and then at 540 eV. HSE06, DD-PBE0 and HISS are single points at those structures, at 510 eV. DD-PBE0 has 1/ε∞ = 0.252 of exact exchange, by the film's calculated ε∞, and HISS is a double range-separated hybrid. An even number of electrons was relaxed without spin, and then tested for a lower magnetic state in r²SCAN, but not in the hybrids. \"HSE06, relaxed\" is no single point, but has each structure converged again in HSE06. At each charge DFT relaxed starting structures about the site. Where a first round of those gave a form of the wanted sort, with an even number of electrons, a learned potential proposed more. The lowest form of that sort was taken, which needn't be the lowest in the cell. Where hops were searched, it then settled, step by step, into any lower minimum that it reaches with its charge kept, either over less than 0.2 eV or, if that minimum is no hop away, by a way no higher than its lowest hop. The film wasn't annealed about it. The two added O stay bonded: as a molecule at 0, a superoxide at −1 and a peroxide at −2. Unlike other even forms, the molecule was relaxed with spin, as a triplet, and has to keep at least 1.4 of its spin of 2 on its own atoms. Two separate added O may lie lower, and so may the charge −4, as two oxide ions. The first starts lay within about 3.5 Å of the chosen O, and were followed wherever they relaxed to. No dispersion correction was added, which would lower a molecule's energy in the film. Its turning and rattling are treated as harmonic vibrations, which is crude in a wide void. A formation energy has the Fermi level at the same method's conduction edge, counts O from ½O₂ at rest, and has Kumagai and Oba's correction for a charge's images. A level (q/q′) is the Fermi level at which those charges' lowest forms tie. Unless they say otherwise, levels are counted from the same method's conduction edge in the perfect cell, with its atoms at rest, so a positive one is in the band. The valence edge is that cell's highest filled level, and a level under it means that the holes would rather be in the band. Two charges' forms may lie at different places, and what is calculated from both then includes the energy of that move. A site that has no such form, as one that traps nothing, has no value. Two sites that lead to one form count once. Each quantity is over the sites that have it in all the methods shown, if there are at least four, and a method that lacks over a fifth of its sites isn't shown. Any groups are by the metals about the defect's anion, or for a level or a filling about the O that was taken out.", "film's_making": "The film is modelled by 7 cubic, periodic and stoichiometric cells of 153 atoms, with no surface and no hydrogen of their own. A learned potential cooled each from a melt, at 30 K/ps from 1,900 to 700 K, at no pressure. Most compositions were cooled more slowly, but those like this one then tend to crystallise. 3 more of this film's cells were dropped for beginning to crystallise. r²SCAN relaxed the cells to zero pressure, though a cube keeps a shear stress of about 1 GPa, and aged them: it put a vacancy (neutral, and +2) or a proton at each O, or a hydride beside each metal atom, relaxed, undid that and relaxed again, and kept any form that was over 0.04 eV lower with no O–O or metal–metal bond. A wider search can still find lower ones. A sputtered or ALD film isn't made so, and its structure may differ.", "known_errors": {"levels": "At 30 sites of ten such defects in three compositions, r²SCAN's search was repeated with up to twice the starts and other random shakes. Of their 55 forms, 51 kept their energy within 0.05 eV. The other four differed by 0.3 to 0.5 eV (20 to 35% of r²SCAN's mean gap), two each way, so a search can miss a lower form. In cells four times as large, relaxed again in r²SCAN at the lower cutoff and with no new search, 55 formation energies moved by 0.13 eV, and 39 levels by 0.12 (root mean squares; both about 9% of that gap). Those of charged added O, of two holes and of two trapped electrons moved by up to 0.5. At the same structures, 16 r²SCAN levels differed in VASP by 0.04 eV, and 47 formation energies by 0.08 (root mean squares; 3 and 6% of that gap). From each method's conduction edge, 27 two-electron levels of added O, and of N, F or Cl in an O's place, lay on average 0.60 eV higher in r²SCAN than in the RPA with G₀W₀'s edge, and 0.42 higher in HSE06 (20 and 14% of G₀W₀'s gap). DD-PBE0's and HISS's differed from the RPA's by 2 and 4% of it (root mean squares)."}, "lab_check": {"levels": "No energy or level of this defect in an amorphous film was compared with a measurement, so those and their trends with composition are unchecked. We found no sound measured energy of a peroxide of In, Ga or Zn. In crystals, the enthalpies of making Li₂O₂, SrO₂ and BaO₂ from their metals' oxides and O₂ were compared with measured ones, at 298 K and with r²SCAN's harmonic modes. HSE06's were too high by 0.29 eV for each added O (a root mean square; 49% of their size), which misses our bar of 0.2 eV, DD-PBE0's by 49%, HISS's by 41% and r²SCAN's by 27%. HSE06's changes between metals were off by 17% of the measured changes, within our bar of 50%. HSE06's gap of amorphous InGaZnO₄ is 21% under measured ones, and DD-PBE0's and HISS's are 8 to 9% over."}, "density_g/cm³": 6.03, "sites": "7 in 7 cells, each an O that was chosen beside its cell's widest void", "of_which_had_their_hops_searched,_and_so_could_settle_lower": 7, "mean_gap_eV": {"r²SCAN": 0.94, "HSE06": 2.06, "DD-PBE0": 2.76, "HISS": 2.94, "HSE06, relaxed": 2.1}, "sites_with_a_form_from_r²SCAN's_search,_by_charge": {"0": 7, "−1": 7, "−2": 7}, "sites_with_both_even_charges,_by_the_stablest_at_the_conduction_edge": {"r²SCAN": {"−2": 5, "−1": 2}, "HSE06": {"−2": 7}, "DD-PBE0": {"−2": 7}, "HISS": {"−2": 7}, "HSE06, relaxed": {"−2": 7}}, "the level (0/−2) from the conduction edge, in eV": {"sites": 7, "mean": {"r²SCAN": -0.28, "HSE06": -0.55, "DD-PBE0": -0.87, "HISS": -1.03, "HSE06, relaxed": -0.56}, "standard_deviation": {"r²SCAN": 0.15, "HSE06": 0.18, "DD-PBE0": 0.18, "HISS": 0.2, "HSE06, relaxed": 0.16}, "least": {"r²SCAN": -0.47, "HSE06": -0.78, "DD-PBE0": -1.09, "HISS": -1.3, "HSE06, relaxed": -0.78}, "most": {"r²SCAN": -0.07, "HSE06": -0.33, "DD-PBE0": -0.64, "HISS": -0.76, "HSE06, relaxed": -0.35}}, "the level (0/−1) from the conduction edge, in eV": {"sites": 7, "mean": {"r²SCAN": -0.47, "HSE06": -0.8, "DD-PBE0": -1.12, "HISS": -1.3, "HSE06, relaxed": -0.79}, "standard_deviation": {"r²SCAN": 0.3, "HSE06": 0.35, "DD-PBE0": 0.35, "HISS": 0.39, "HSE06, relaxed": 0.32}, "least": {"r²SCAN": -0.86, "HSE06": -1.2, "DD-PBE0": -1.52, "HISS": -1.71, "HSE06, relaxed": -1.15}, "most": {"r²SCAN": -0.02, "HSE06": -0.29, "DD-PBE0": -0.61, "HISS": -0.74, "HSE06, relaxed": -0.3}}, "the level (−1/−2) from the conduction edge, in eV": {"sites": 7, "mean": {"r²SCAN": -0.09, "HSE06": -0.3, "DD-PBE0": -0.61, "HISS": -0.76, "HSE06, relaxed": -0.33}, "standard_deviation": {"r²SCAN": 0.14, "HSE06": 0.14, "DD-PBE0": 0.14, "HISS": 0.14, "HSE06, relaxed": 0.14}, "least": {"r²SCAN": -0.32, "HSE06": -0.56, "DD-PBE0": -0.87, "HISS": -1.02, "HSE06, relaxed": -0.58}, "most": {"r²SCAN": 0.09, "HSE06": -0.16, "DD-PBE0": -0.47, "HISS": -0.61, "HSE06, relaxed": -0.19}}, "the correlation energy U, which is the second electron's level less the first's, in eV": {"sites": 7, "mean": {"r²SCAN": 0.39, "HSE06": 0.51, "DD-PBE0": 0.51, "HISS": 0.54, "HSE06, relaxed": 0.47}, "standard_deviation": {"r²SCAN": 0.36, "HSE06": 0.38, "DD-PBE0": 0.38, "HISS": 0.43, "HSE06, relaxed": 0.36}, "least": {"r²SCAN": -0.16, "HSE06": -0.07, "DD-PBE0": -0.07, "HISS": -0.03, "HSE06, relaxed": -0.09}, "most": {"r²SCAN": 0.95, "HSE06": 1.04, "DD-PBE0": 1.05, "HISS": 1.11, "HSE06, relaxed": 0.97}}, "the formation energy at charge 0, in eV": {"sites": 7, "mean": {"r²SCAN": 1.09, "HSE06": 1.7, "DD-PBE0": 1.69, "HISS": 1.61, "HSE06, relaxed": 1.65}, "standard_deviation": {"r²SCAN": 0.39, "HSE06": 0.42, "DD-PBE0": 0.42, "HISS": 0.41, "HSE06, relaxed": 0.41}, "least": {"r²SCAN": 0.73, "HSE06": 1.26, "DD-PBE0": 1.24, "HISS": 1.21, "HSE06, relaxed": 1.24}, "most": {"r²SCAN": 1.86, "HSE06": 2.49, "DD-PBE0": 2.47, "HISS": 2.28, "HSE06, relaxed": 2.44}}, "the formation energy at charge −1, in eV": {"sites": 7, "mean": {"r²SCAN": 0.62, "HSE06": 0.9, "DD-PBE0": 0.57, "HISS": 0.31, "HSE06, relaxed": 0.85}, "standard_deviation": {"r²SCAN": 0.34, "HSE06": 0.32, "DD-PBE0": 0.32, "HISS": 0.27, "HSE06, relaxed": 0.32}, "least": {"r²SCAN": 0.28, "HSE06": 0.54, "DD-PBE0": 0.21, "HISS": -0.08, "HSE06, relaxed": 0.5}, "most": {"r²SCAN": 1.25, "HSE06": 1.49, "DD-PBE0": 1.15, "HISS": 0.71, "HSE06, relaxed": 1.44}}, "the formation energy at charge −2, in eV": {"sites": 7, "mean": {"r²SCAN": 0.54, "HSE06": 0.6, "DD-PBE0": -0.04, "HISS": -0.46, "HSE06, relaxed": 0.53}, "standard_deviation": {"r²SCAN": 0.24, "HSE06": 0.21, "DD-PBE0": 0.21, "HISS": 0.21, "HSE06, relaxed": 0.21}, "least": {"r²SCAN": 0.22, "HSE06": 0.33, "DD-PBE0": -0.31, "HISS": -0.83, "HSE06, relaxed": 0.26}, "most": {"r²SCAN": 0.93, "HSE06": 0.93, "DD-PBE0": 0.29, "HISS": -0.21, "HSE06, relaxed": 0.87}}}